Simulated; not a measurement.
{"formula": "PoO2", "space_group": "Fm-3m", "property": "point defect", "of": {"defect": "interstitial H"}, "method": {"name": "HSE06 supercell at one k-point, with the atoms held where r²SCAN left them after a search in PBEsol, and corrected for its size", "program": "VASP 6.6.1, with our DFT code for the band gap and the permittivities, and pydefect 0.10.1 for the correction", "known_error": "Hydrogen's levels were 0.09 eV from measured ones on average in eight semiconductors."}, "notes": ["Only the nearest neighbours are listed, so longer bonds may be left out.", "In such a compound of Po, HSE06's gap may be too wide as well as too narrow, and the levels' depths err with it.", "The remaining notes are on the crystal's structure and ground state.", "A real form can lie above another if it is made at high pressure or temperature. DFT can also misrank two forms, as r²SCAN puts rutile above anatase, and hcp Co above bcc.", "Nearly all the compounds of Po from which the hull is built are copies of like elements' compounds, so a missing competing phase is likelier than usual.", "Without spin–orbit coupling, the gap in r²SCAN of a compound of Pb, Bi or Po can be far wider than the real one, as it is in PbTe and Bi₂Te₃.", "With spin–orbit coupling a gap in r²SCAN is usually too narrow, so it needn't be nearer the real one than the gap without."], "caution": "The crystal's structure or ground state is in some doubt; see the notes after the results.", "structure": {"cell": {"a": 5.453}, "sites": [["Po", "4a", 0, 0, 0], ["O", "8c", 0.25, 0.25, 0.25]], "relaxed_in": "r²SCAN", "starting_structure": "a measured one from the Crystallography Open Database"}, "values": {"host_band_gap_eV": 2.58, "stable_charges": [1, -1], "transition_levels": [{"charges": "+1/-1", "above_valence_band_eV": 2.32, "below_conduction_band_eV": 0.26}]}, "ground_state": {"method": "r²SCAN", "program": "our DFT code", "energy_above_hull_meV_per_atom": 73, "magnetic_order": "none"}, "notes_on_the_results": {"notes": ["Charges from +1 to −1 were calculated, in a supercell of 60 atoms whose images lie 10.2 Å apart. There, at one mean-value k-point, away from Γ, VASP relaxed nine defect structures with PBEsol, and then, with r²SCAN, the best at each charge that the defect held. A relaxation stops, often at its first step in the second functional, once it is predicted to gain under 4 meV more in the first or 8 meV in the second, and that gain is counted. One that runs out of steps may have up to 50 meV left. The size correction (after Kumagai and Oba) uses a static permittivity of over 200.", "VASP then ran HSE06 on three of the defect's structures and on the perfect cell, with the atoms held. Those are the states that were stable in r²SCAN or might become so, and the hybrid hasn't tested any other charge. The valence-band top is the perfect cell's highest level, moved by r²SCAN's step from its k-point to the true top, and the gap of 2.6 eV is HSE06's by our DFT code. These values leave out spin–orbit coupling, which narrows the ground state's gap by 0.62 eV.", "As the Fermi level rises through the gap, the defect's charge goes from +1 to −1. (+1/−1) lies 2.32 eV above the valence-band top and 0.26 eV below the conduction-band bottom. It takes more than one electron at once (negative U), and there the charge 0 lies 0.26 eV higher by a hydrogen-like estimate.", "Counting from the valence-band top, the study from r²SCAN's energies, in the same gap, has (+1/−1) at 2.34 eV.", "At a charge of +1, it has 1 O at 0.98 Å. At a charge of −1, it has 1 Po at 1.80 Å.", "The remaining notes are on the crystal's structure and ground state.", "Its volume ends 9% smaller than in the measured structure from which it began, which is beyond the usual error.", "The crystal lies 73 meV per atom above another structure of this formula, one built by analogy with a form of TeO₂, in space group Pbca."]}, "run_times": {"this_property": ["Our DFT code, r²SCAN single point (3 atoms, 6×6×6 k-mesh): 2 s on 4 vCPUs (AMD EPYC).", "Our DFT code, HSE06 single point with band energies (3 atoms, 6×6×6 k-mesh, bands at 2 k-points): 9 s on 16 vCPUs (AMD EPYC).", "Our DFT code, r²SCAN single point with band energies (3 atoms, 432 k-points, bands at 4 k-points): 2 s on 4 vCPUs (AMD EPYC).", "Our DFT code, r²SCAN DFPT Γ-point phonons, permittivity and Born charges with their ground state (3 atoms, 6×6×6 k-mesh, 6×6×6 k-mesh for the field's response in a reduced basis, 10×10×10 k-mesh for the sum of the electric susceptibility): 22 s on 4 vCPUs (Intel Xeon 6975P-C).", "Our DFT code, r²SCAN DFPT Γ-point phonons with their ground state (3 atoms, 1,024 k-points): 1.9 min on 4 vCPUs (AMD EPYC 7R43).", "pydefect, finite-size charge corrections, 11 runs: 2 to 3 s each on 4 vCPUs (AMD EPYC), summing to 26 s.", "Its runs, timed or not, include those on the perfect crystal, and the semilocal search for the defect's structures."]}}